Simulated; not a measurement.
{"formula": "Hf4C2TeS", "space_group": "P-6m2", "property": "relaxed structure and formation energy", "method": {"name": "r²SCAN", "program": "dft", "known_error": "On compounds other than oxides and halides in our tests, it missed measured formation enthalpies by 0.06 eV per atom and volumes by 1.6% on average. Its competing phases and elements may have used any of our builds. Put on one zero, their energies agreed within 0.13 meV per atom in nine of ten, but about one magnetic run in fifty ended in another state."}, "notes": ["A learned potential took the relaxation's first steps, and DFT finished it. No distortion of lower symmetry was looked for, except any that an order of spins or orbitals brings, so the crystal may be unstable against one.", "The values with spin–orbit coupling rest on a further run, with no atom moved. All the others leave it out.", "The hull is built from a list of measured and predicted phases of these elements, in the same method. Most of those were relaxed by a learned potential and then loosely by DFT, which in a few left the potential's cell as it was.", "In our tests the cohesive energies of 22 transition metals missed by 0.4 eV per atom on average, and a compound carries its elements' errors in proportion.", "The states at the Fermi level are averaged over about 0.1 eV.", "A label such as Hf1 counts that element's sites, in the structure's order.", "Our list of phases has no other structure of this formula, so none was compared."], "values": {"formation_energy_eV_per_atom": -1.2, "energy_above_hull_meV_per_atom": 26, "cohesive_energy_eV_per_atom": 6.94, "band_gap_eV": 0.0, "states_at_fermi_level_per_eV_per_atom": 0.17, "unenhanced_sommerfeld_coefficient_mJ_per_K2_per_mol_of_atoms": 0.39, "density_g_per_cm3": 11.51, "volume_Å3_per_atom": 16.18, "magnetic_order": "none", "formation_energy_with_spin_orbit_eV_per_atom": -1.197, "band_gap_with_spin_orbit_eV": 0.0, "states_at_fermi_level_with_spin_orbit_per_eV_per_atom": 0.17, "dimensions_of_bonding": 3, "is_polar": false, "nearest_neighbours_Å": {"Hf–C": 2.3, "Hf–S": 2.68, "Hf–Te": 2.93}, "neighbours": {"Hf1": "3 C at 2.30 Å, 3 S at 2.68 Å and 10 Hf (3 at 3.07, 6 at 3.45 and 1 at 3.59 Å) [HfC₃S₃ octahedron, angles 80 to 97°]", "Hf2": "3 C at 2.32 Å, 3 Te at 2.93 Å and 9 Hf (3 at 3.07 and 6 at 3.45 Å) [HfC₃Te₃ octahedron, angles 72 to 96°]", "C": "6 Hf (3 at 2.30 and 3 at 2.32 Å)", "Te": "6 Hf at 2.93 Å and 6 Te at 3.45 Å", "S": "6 Hf at 2.68 Å"}, "lowest_mixture_of_other_formulas": [{"formula": "Hf2CS", "space_group": "P6_3/mmc", "share_of_atoms": 0.5, "formation_energy_eV_per_atom": -1.489, "structure_is_from": "the Materials Project"}, {"formula": "Hf6C5", "space_group": "C2/m", "share_of_atoms": 0.275, "formation_energy_eV_per_atom": -1.04, "structure_is_from": "Alexandria"}, {"formula": "HfTe2", "space_group": "P-3m1", "share_of_atoms": 0.131, "formation_energy_eV_per_atom": -0.994, "structure_is_from": "the Materials Project"}, {"formula": "Hf3Te2", "space_group": "I4/mmm", "share_of_atoms": 0.094, "formation_energy_eV_per_atom": -0.698, "structure_is_from": "the Materials Project"}], "energy_above_that_mixture_meV_per_atom": 26}, "structure": {"cell": {"a": 3.45, "c": 12.562}, "sites": [["Hf", "2g", 0, 0, 0.3569], ["Hf", "2h", "1/3", "2/3", 0.1707], ["C", "2i", "2/3", "1/3", 0.2649], ["Te", "1a", 0, 0, 0], ["S", "1d", "1/3", "2/3", 0.5]], "relaxed_in": "r²SCAN", "before_relaxation": {"source": "a calculated one from the Open Quantum Materials Database", "space_group": "P-6m2", "cell": {"a": 3.446, "c": 12.637}, "sites": [["Hf", "2g", 0, 0, 0.358], ["Hf", "2h", "1/3", "2/3", 0.1713], ["C", "2i", "2/3", "1/3", 0.2654], ["Te", "1a", 0, 0, 0], ["S", "1d", "1/3", "2/3", 0.5]]}}, "notes_on_the_results": {"notes": ["Through its 3 C and 3 S, Hf1 shares a face with 1 Hf, edges with 9 Hf, and corners with 9 Hf (Hf–C/S–Hf 136 to 179°). Through its 3 C and 3 Te, Hf2 shares a face with 1 Hf, edges with 9 Hf, and corners with 9 Hf (Hf–C/Te–Hf 140 to 179°).", "The formation energy is relative to hcp Hf, graphite, trigonal Te and orthorhombic S₈.", "No lower state came from starting with parallel spins.", "Its electrons could fill whole bands, but these overlap the next by at least 0.82 eV."]}, "run_times": {"relaxation_and_ground_state": ["The learned potential PET-MAD, first guess at the structure, which DFT may not use (8 atoms): 11 s on 4 vCPUs (Intel Xeon).", "r²SCAN single point, 5 runs (8 atoms): from 8 s (300 k-points, light settings) to 20 s (784 k-points) on 4 vCPUs (AMD EPYC), summing to 71 s.", "r²SCAN relaxation (8 atoms, 363 k-points, 5 steps): 20 s on 4 vCPUs (AMD EPYC).", "r²SCAN single point with band energies (8 atoms, 576 k-points, bands at 180 k-points): 15 s on 16 vCPUs (AMD EPYC).", "r²SCAN single point with density of states (8 atoms, 243 k-points, 1,944-point k-mesh for the density of states): 27 s on 4 vCPUs (AMD EPYC).", "r²SCAN+SOC single point with density of states (8 atoms, 243 k-points, 1,944-point k-mesh for the density of states): 28 s on 16 vCPUs (AMD EPYC).", "Together these used 20 vCPU-minutes."]}}